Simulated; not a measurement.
{"formula": "BaSrAuP", "space_group": "F-43m", "property": "piezoelectric response", "method": {"name": "r²SCAN+rVV10, from the Berry phases and stresses of strained cells, the Born charges and the vibrations at Γ, at 0 K, with the response to a field in r²SCAN", "program": "dft", "known_error": "In our tests of r²SCAN on three crystals like wurtzite, d₃₃ was 2 to 20% from the measured one, and a soft crystal's coefficients, or those whose electrons' and atoms' parts largely cancel, can be much further off."}, "notes": ["The coefficients are the independent ones of one domain, in Voigt's notation, with x along a and y in the plane of a and b. e is for a held strain, and d for a free crystal. Both change sign in the inverted crystal.", "The values leave out spin–orbit coupling."], "caution": "Some of these results are doubtful; see the notes after them.", "values": {"largest_longitudinal_e_C_per_m2": 0.21, "largest_longitudinal_d_pC_per_N": 5.4, "largest_shear_d_pC_per_N": 9.3, "size_of_hydrostatic_d_pC_per_N": 0.0, "largest_longitudinal_g_mV_m_per_N": 18.7, "largest_thickness_coupling_k2_percent": 0.2, "largest_shear_thickness_coupling_k2_percent": 0.6, "largest_clamped_film_e31f_C_per_m2": 0.25, "largest_harvesting_figure_GPa": 0.22, "e_C_per_m2": {"e14": -0.18}, "d_pC_per_N": {"d14": -9.3}, "elastic_constants_GPa": {"C11": 98.7, "C12": 21.6, "C44": 19.8}}, "structure": {"cell": {"a": 7.657}, "sites": [["Ba", "4a", 0, 0, 0], ["Sr", "4b", 0.5, 0.5, 0.5], ["Au", "4c", 0.25, 0.25, 0.25], ["P", "4d", 0.75, 0.75, 0.75]], "relaxed_in": "r²SCAN+rVV10", "starting_structure": "a calculated one from the Alexandria database"}, "ground_state": {"method": "r²SCAN+rVV10", "program": "dft", "energy_above_hull_meV_per_atom": 67, "magnetic_order": "none"}, "notes_on_the_results": {"notes": ["The longitudinal e is largest in size along [111], at −0.21 C/m². Of that, +0.13 comes from the electrons with the atoms held, and −0.34 from the atoms' shifts, to which the vibration at 154 cm⁻¹ (87% P, by kinetic energy) gives −0.35.", "A plate's most nearly longitudinal thickness vibration has a coupling k² of up to 0.2%, with the plate's normal along [111]. Along it, the static permittivity with the cell held is 32.4, and the stiffness against stretching is 74 GPa. A shear thickness vibration's k² is up to 0.6%, with the normal along [110]. Its motion is along (x, y, z) = (0.00, 0.00, 1.00), with an e of 0.18 C/m² in size and a stiffness at zero field of 19.8 GPa. The static permittivity along that normal is 32.4.", "In a film that its substrate holds in the plane, the transverse coefficient e₃₁,f, which is the charge on its faces for a stretch in the plane, is up to 0.25 C/m² in size, with the film's normal along (x, y, z) = (0.40, 0.40, 0.83). With that normal, e₃₁,f is +0.25 C/m² for a stretch along (x, y, z) = (0.71, −0.71, 0.00), against +0.07 for one across that. Of the +0.25, −0.15 comes from the electrons with the atoms held, and +0.40 from the atoms' shifts, to which the vibration at 154 cm⁻¹ (87% P, by kinetic energy) gives +0.41. The harvesting figure e₃₁,f²/ε is up to 0.22 GPa, with the normal along (x, y, z) = (0.40, 0.40, 0.83), where the film's relative permittivity is 32.5.", "In size, the largest longitudinal d is 5.4 pC/N, along [111]. The largest voltage coefficient g of a plate with electrodes on its faces, which is d over the free crystal's permittivity, both along its normal, is 18.7 mV m/N, along [111]. The largest shear coefficient of any cut is 9.3 pC/N in size, with the field along [001], and the shear in the plane normal to the field. The crystal isn't polar, so an equal pressure on all sides gives no polarisation.", "A run warned that its k-mesh is coarse for the Berry phase, since the states at two neighbouring points overlap by only 0.72. So e and the figures that follow from it may be off, by an amount that we haven't tested.", "The remaining notes are on the crystal's structure and ground state.", "At its size, the gap in r²SCAN+rVV10 is typically 20 to 40% too narrow, by our tests, and can be under half the real one."]}, "run_times": {"this_property": ["r²SCAN+rVV10 finite-difference Γ-point phonons with their ground state (4 atoms, 6×6×6 k-mesh): 50 s on 4 vCPUs (Intel Xeon).", "r²SCAN DFPT permittivity and Born charges with their ground state (4 atoms, 6×6×6 k-mesh, 10×10×10 k-mesh for the density and further k-points of its own for the field's response): 1.7 min on 4 vCPUs (Intel Xeon).", "r²SCAN+rVV10 single point with Berry-phase polarisation, 3 runs (4 atoms, 6×6×6 k-mesh): 12 to 16 s each on 4 vCPUs (Intel Xeon), summing to 44 s.", "Together these used 13 vCPU-minutes."]}}